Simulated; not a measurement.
{"formula": "Ca2MgF6", "space_group": "P4_2/mnm", "property": "relaxed structure and formation energy", "method": {"name": "r²SCAN", "program": "dft", "known_error": "On oxides and halides in our tests, it missed measured formation enthalpies by 0.07 eV per atom and volumes by 1% on average. Its competing phases and elements may have used any of our builds. Put on one zero, their energies agreed within 0.13 meV per atom in nine of ten, but about one magnetic run in fifty ended in another state."}, "notes": ["A learned potential took the relaxation's first steps, and DFT finished it. No distortion of lower symmetry was looked for, except any that an order of spins or orbitals brings, so the crystal may be unstable against one.", "The hull is built from a list of measured and predicted phases of these elements, in the same method. Most of those were relaxed by a learned potential and then loosely by DFT, which in a few left the potential's cell as it was.", "A label such as F1 counts that element's sites, in the structure's order.", "The formation energy is relative to fcc Ca, hcp Mg and F₂ molecules.", "Our list of phases has no other structure of this formula, so none was compared.", "The gap of a halide in r²SCAN is typically 25 to 35% too narrow, by our tests."], "values": {"formation_energy_eV_per_atom": -4.038, "energy_above_hull_meV_per_atom": 70, "cohesive_energy_eV_per_atom": 5.28, "band_gap_eV": 7.64, "gap_is_direct": true, "least_direct_gap_eV": 7.64, "density_g_per_cm3": 2.88, "volume_Å3_per_atom": 14.01, "magnetic_order": "none", "dimensions_of_bonding": 3, "is_polar": false, "nearest_neighbours_Å": {"Mg–F": 2.01, "Ca–F": 2.23}, "neighbours": {"Ca": "6 F (2 at 2.23 and 4 at 2.27 Å) [CaF₆ octahedron, angles 70 to 103°]", "Mg": "6 F at 2.01 Å [MgF₆ octahedron, angles 81 to 99°]", "F1": "1 Mg at 2.01 Å and 2 Ca at 2.27 Å", "F2": "1 Mg at 2.01 Å and 2 Ca at 2.23 and 2.27 Å"}, "shortest_distances_of_other_pairs_Å": {"Ca–Ca": 3.36, "Ca–Mg": 3.38}, "lowest_mixture_of_other_formulas": [{"formula": "CaF2", "space_group": "Fm-3m", "share_of_atoms": 0.667, "formation_energy_eV_per_atom": -4.245, "structure_is_from": "the Materials Project"}, {"formula": "MgF2", "space_group": "P4_2/mnm", "share_of_atoms": 0.333, "formation_energy_eV_per_atom": -3.835, "structure_is_from": "the Materials Project"}], "energy_above_that_mixture_meV_per_atom": 70}, "structure": {"cell": {"a": 4.995, "c": 10.111}, "sites": [["Ca", "4e", 0, 0, 0.334], ["Mg", "2a", 0, 0, 0], ["F", "4f", 0.2846, 0.2846, 0], ["F", "8j", 0.315, 0.315, 0.349]], "relaxed_in": "r²SCAN", "before_relaxation": {"source": "a calculated one from the Alexandria database", "space_group": "P4_2/mnm", "cell": {"a": 5.062, "c": 10.222}, "sites": [["Ca", "4e", 0, 0, 0.3343], ["Mg", "2a", 0, 0, 0], ["F", "4f", 0.2852, 0.2852, 0], ["F", "8j", 0.3148, 0.3148, 0.3484]]}}, "notes_on_the_results": {"notes": ["Through its 6 F, Ca shares edges with 1 Ca and 1 Mg, and corners with 4 Ca (Ca–F–Ca 121°) and 4 Mg. Through its 6 F, Mg shares edges with 2 Ca, and corners with 8 Ca.", "No moments survive from a start with parallel spins.", "The band gap is direct, at Γ."]}, "run_times": {"relaxation_and_ground_state": ["The learned potential PET-MAD, first guess at the structure, which DFT may not use (18 atoms): 13 s on 4 vCPUs (AMD EPYC).", "r²SCAN single point, 2 runs (18 atoms): 10 s (75 k-points, spin-polarised) and 16 s (144 k-points) on 4 vCPUs (AMD EPYC).", "r²SCAN relaxation (18 atoms, 75 k-points, 4 steps): 8 s on 16 vCPUs (AMD EPYC).", "r²SCAN single point with band energies (18 atoms, 75 k-points, bands at 46 k-points): 10 s on 16 vCPUs (AMD EPYC).", "r²SCAN single point with band energies (18 atoms, 75 k-points, bands at 3 k-points): 11 s on 4 vCPUs (AMD EPYC).", "Together these used 8.1 vCPU-minutes."]}}